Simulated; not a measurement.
{"formula": "Al4(PO4)3(OH)3", "space_group": "C2/c", "property": "effective masses", "method": {"name": "r²SCAN without spin–orbit coupling or phonons, as the bare bands' conductivity masses, averaged over each edge's carriers at 300 K", "program": "The DFT code and BoltzTraP2 26.3.1", "known_error": "We have no test on bands as narrow as its holes', whose masses depend strongly on the functional, and whose real carriers often hop as small polarons, while in our tests the electrons' masses of 12 semiconductors were 8% off HSE06's."}, "notes": ["A carrier's mass is the harmonic mean over directions.", "The distance to the next band is the least at one k-point, among the states within 0.1 eV of the edge.", "Coordinates of k are in the reciprocal axes of the conventional cell.", "The remaining notes are on the crystal's structure and ground state.", "The gap in r²SCAN is typically 20 to 30% too narrow, by our tests."], "values": {"electron_mass_mₑ": 0.48, "electron_masses_by_direction_mₑ": {"at 23° from c": 0.5, "across that direction": 0.47}, "electron_density_of_states_mass_mₑ": 0.48, "effective_density_of_conduction_states_at_300_K_per_cm3": 8.2e+18, "conduction_bottom_at": "Γ", "distance_to_the_next_conduction_band_eV": 1.89, "hole_mass_mₑ": 6.5, "hole_masses_by_direction_mₑ": {"at 14° from [101]": 5.1, "along b": 5.2, "at 24° from c": 14}, "hole_density_of_states_mass_mₑ": 11, "effective_density_of_valence_states_at_300_K_per_cm3": 9.4e+20, "valence_top_at": "near k = (0.3, 0.33, 0.36)", "distance_to_the_next_valence_band_eV": 0.0}, "structure": {"cell": {"a": 18.992, "b": 7.173, "c": 7.157, "beta": 101.81}, "sites": [["Al", "8f", 0.076, 0.2291, 0.159], ["Al", "8f", 0.1676, 0.4943, 0.8477], ["H", "4e", 0, 0.0033, 0.25], ["H", "8f", 0.2018, 0.293, 0.1084], ["P", "4e", 0, 0.6175, 0.25], ["P", "8f", 0.1686, 0.1336, 0.5885], ["O", "4e", 0, 0.1381, 0.25], ["O", "8f", 0.0213, 0.262, 0.9237], ["O", "8f", 0.0645, 0.4886, 0.2381], ["O", "8f", 0.1117, 0.0082, 0.1058], ["O", "8f", 0.1414, 0.2559, 0.4068], ["O", "8f", 0.1613, 0.3791, 0.0924], ["O", "8f", 0.1827, 0.2659, 0.7586], ["O", "8f", 0.2378, 0.0376, 0.5674]], "relaxed_in": "r²SCAN", "starting_structure": "a measured one from the Crystallography Open Database"}, "ground_state": {"method": "r²SCAN", "program": "dft", "energy_above_hull_meV_per_atom": 0, "magnetic_order": "none"}, "run_times": {"this_property": ["r²SCAN single point with band energies, 6 runs (50 atoms, 24 k-points): from 5 s (bands at 1 k-point) to 73 s (bands at 265 k-points) on 16 vCPUs (AMD EPYC), summing to 4.4 min.", "BoltzTraP2, band interpolation and Boltzmann transport (50 atoms, 11 bands, 518 irreducible k-points): 5 s on 4 vCPUs (Intel Xeon).", "Together these used 71 vCPU-minutes."]}}